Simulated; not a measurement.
{"formula": "CaMg2Bi2", "space_group": "P-3m1", "property": "a U for most anions' p and metals' d shells, and the gap", "method": {"name": "ACBN0, starting from the crystal as relaxed in r²SCAN+rVV10", "program": "Octopus 16.4; Quantum ESPRESSO 7.5", "run_in": "PBEsol+U by ACBN0", "as_run": ["Octopus calculated a U, less its J, for each shell below, from its own orbitals and occupations by ACBN0, self-consistently in PBEsol, without spin or spin–orbit coupling and with no atom moved."], "by_quantity": ["band gap: PBEsol with ACBN0's U's; with no U on a p shell"], "in_general": "ACBN0 gives most anions' p shells and most metals' filled or filling d shells a U, from their Hartree–Fock energy, self-consistently in PBEsol without spin–orbit coupling. Its orbitals aren't orthogonalised, which can change gaps by 1 eV. A magnet starts from its ground state's order, and its orbitals' states aren't searched. On 67 crystals, four magnetic, our tests missed measured gaps by 0.5 eV on average, and by up to 2.4. Octopus calculates the U's and the bands, and Quantum ESPRESSO checks the gap with the same U's. Our own scripts read the gaps from them."}, "notes": ["Octopus calculated a U, less its J, for each shell below, from its own orbitals and occupations by ACBN0, self-consistently in PBEsol, without spin or spin–orbit coupling and with no atom moved.", "The band edges were sought on the k-mesh, and at the ground state's own edges and nearest valleys.", "No p shell gets a U in this crystal, so a gap between s and p bands stays about as narrow as in plain PBEsol."], "structure": {"cell": {"a": 4.735, "c": 7.652}, "sites": [["Ca", "1a", 0, 0, 0], ["Mg", "2d", "1/3", "2/3", 0.3715], ["Bi", "2d", "1/3", "2/3", 0.7591]], "relaxed_in": "r²SCAN+rVV10", "starting_structure": "a measured one from the Crystallography Open Database"}, "values": {"band_gap_by_ACBN0_in_eV": "0.47 (with no U on a p shell)", "mean_U_of_the_most_electronegative_anion's_p_shell_by_ACBN0_in_eV": null}, "notes_on_the_results": {"notes": ["Hubbard U: Bi 5d 15.61 eV. No other shell gets one. A state counts towards a U by its share on that shell, so the U is smaller, often by half, where the shell's band mixes with another.", "Band gap: those U's give 0.47 eV (Quantum ESPRESSO, which checks it, gives 0.47 eV). It is direct. In plain PBEsol, on the same structure, the gap is 0.47 eV."]}, "run_times": {"this_calculation": ["Octopus, PBEsol ACBN0 self-consistent DFT+U ground state with a second run without U (5 atoms, 32 k-points, 28×28×46 real-space grid): 2.8 min on 16 vCPUs (Intel Xeon)."]}}